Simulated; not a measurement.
{"formula": "TlPF6", "space_group": "R-3m", "property": "refractive index and optical absorption", "method": {"name": "r²SCAN with spin–orbit coupling, by independent particles, with the shift that would give HSE06's gap without the coupling, and without excitons, local fields or phonons", "program": "dft", "known_error": "In our tests it missed 15 measured gaps of compounds of Tl, Pb or Bi by 0.4 eV on average, mostly too low, and eight refractive indices were 4% too high."}, "notes": ["Each transition is smeared by 0.1 eV, which limits how well an onset is placed.", "In our tests on five halides of Tl or Pb, HSE06's gap with the coupling was 0.4 to 1.0 eV narrower than the measured one.", "The remaining notes are on the crystal's structure and ground state.", "Without spin–orbit coupling, the gap in r²SCAN of a halide of Tl or Pb is typically about 10% too narrow.", "With spin–orbit coupling a gap in r²SCAN is usually too narrow, so it needn't be nearer the real one than the gap without."], "values": {"refractive_index_at_long_wavelengths": 1.53, "electronic_permittivity": 2.34, "refractive_index_at_589_nm": 1.54, "refractive_index_at_589_nm_by_polarisation": {"across c": 1.54, "along c": 1.55}, "birefringence_at_long_wavelengths": 0.001, "birefringence_at_589_nm": 0.001, "abbe_number": 53, "onset_of_direct_absorption_at_1_per_μm_eV": 7.08, "onset_above_band_gap_eV": 0.29, "onset_of_direct_absorption_at_10_per_μm_eV": 7.12, "direct_absorption_at_589_nm_per_μm": 0, "efficiency_of_an_ideal_solar_cell_0.5_μm_thick_by_direct_absorption_percent": 0.0}, "structure": {"cell": {"a": 5.356, "c": 14.43}, "sites": [["Tl", "3a", 0, 0, 0], ["P", "3b", 0, 0, 0.5], ["F", "18h", 0.1425, 0.8575, 0.4353]], "relaxed_in": "r²SCAN", "starting_structure": "a calculated one from the Materials Project"}, "ground_state": {"method": "r²SCAN", "program": "dft", "energy_above_hull_meV_per_atom": 0, "magnetic_order": "none"}, "notes_on_the_results": {"notes": ["Every transition is moved up by 0.75 eV, which without the coupling would make the least direct gap 7.52 eV, as in HSE06. The coupling narrows r²SCAN's least direct gap by 0.44 eV, to 6.34 eV, which the shift makes 7.08 eV. It narrows r²SCAN's band gap by 0.36 eV, and the same change turns the 7.16 eV in HSE06 into 6.79 eV.", "Up to 14 eV, the mean ε₂, smoothed by 0.1 eV, has 5 peaks, of which the lowest in energy and the most prominent are 4.1 at 7.5 eV, 3.7 at 9.3 eV, 1.2 at 10.7 eV and 1.0 at 11.4 eV.", "Without the coupling, by the same functional and shift, absorption would reach 1 per μm at 7.52 eV, which is 0.36 eV above its band gap of 7.16 eV; the index at 589 nm would be 1.54; the Abbe number would be 57.1; a film's efficiency would be 0.0%."]}, "run_times": {"this_property": ["r²SCAN single point, 2 runs (8 atoms): 5 s (108 k-points) and 10 s (7×7×7 k-mesh) on 4 vCPUs.", "HSE06 single point with band energies (8 atoms, 50 k-points, bands at 2 k-points): 8 s on 16 vCPUs (Intel Xeon).", "r²SCAN+SOC single point with band energies (8 atoms, 108 k-points, with a search for the band edges over many further k-points): 4 s on 16 vCPUs (AMD EPYC).", "r²SCAN+SOC single point with independent-particle optics (8 atoms, 196 k-points, 24,500-point k-mesh for the optics, 120 bands): 5.8 min on 16 vCPUs (AMD EPYC).", "r²SCAN single point with independent-particle optics (8 atoms, 196 k-points, 24,500-point k-mesh for the optics, 60 bands): 42 s on 16 vCPUs (AMD EPYC).", "r²SCAN single point with independent-particle optics (8 atoms, 162 k-points, 81-point k-mesh for the optics, 60 bands, k·p interpolation between the k-points): 28 s on 4 vCPUs (Intel Xeon).", "Together these used 1.8 vCPU-hours."]}}